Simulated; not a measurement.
{"formula": "K3Sb7O9S3", "space_group": "P6_3", "property": "band gap under pressure", "method": {"name": "r²SCAN, from cells of slightly less and more volume with the shape and atoms relaxed, at 0 K", "program": "dft", "known_error": "In our tests of r²SCAN on nine mostly stiff crystals without moments, the gap's dE/d ln V was on average 1.0 eV from the measured one and its dE/dP 7 meV per GPa, though a soft crystal's error per GPa can be many times that."}, "notes": ["The slopes leave out spin–orbit coupling, which can change them.", "The remaining notes are on the crystal's structure and ground state.", "The gap in r²SCAN is typically 20 to 30% too narrow, by our tests."], "caution": "Some of these results are doubtful; see the notes after them.", "structure": {"cell": {"a": 14.455, "c": 5.636}, "sites": [["K", "6c", 0.1046, 0.2934, 0], ["Sb", "2b", "1/3", "2/3", 0.8864], ["Sb", "6c", 0.0184, 0.4012, 0.5047], ["Sb", "6c", 0.1625, 0.7182, 0.4957], ["O", "6c", 0.0604, 0.7048, 0.7516], ["O", "6c", 0.0622, 0.7113, 0.2496], ["O", "6c", 0.1249, 0.35, 0.512], ["S", "6c", 0.1659, 0.5343, 0.0634]], "relaxed_in": "r²SCAN", "starting_structure": "a calculated one from the Materials Project"}, "values": {"gap_slope_with_pressure_meV_per_GPa": -25.9, "gap_slope_with_log_volume_eV": 0.74, "least_direct_gap_slope_with_log_volume_eV": 1.06, "hydrostatic_bulk_modulus_GPa": 28.7}, "ground_state": {"method": "r²SCAN", "program": "dft", "energy_above_hull_meV_per_atom": 3, "band_gap_eV": 2.11, "band_gap_with_spin_orbit_eV": 2.06, "magnetic_order": "none"}, "notes_on_the_results": {"notes": ["With 2% less and more volume (steps of 0.02 in ln V), and the shape and atoms relaxed, the pressure changes by +0.60 and −0.55 GPa, which is a bulk modulus of 28.7 GPa. Each 1% of volume changes a by 0.39% and c by 0.21%.", "The r²SCAN gap changes by −17 meV when squeezed and by +13 meV when stretched, so dE/d ln V is 0.74 eV and dE/dP is −25.9 meV per GPa.", "The least direct gap changes by −23 meV when squeezed and by +19 meV when stretched, so its dE/d ln V is 1.06 eV and its dE/dP is −37.0 meV per GPa.", "A slope of under 1 eV in the volume is within the method's error, so even its sign is unsure."]}, "run_times": {"this_property": ["r²SCAN relaxation in a fixed cell, 5 runs (44 atoms, 63 k-points): from 26 s (1 step) to 4.3 min (6 steps) on 16 vCPUs, summing to 11 min.", "r²SCAN single point with band energies, 3 runs (44 atoms, 16 k-points, bands at 22 k-points): 22 to 61 s each on 16 vCPUs, summing to 2.4 min.", "Together these used 3.7 vCPU-hours."]}}